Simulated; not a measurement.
{"formula": "ScPtAu2", "space_group": "I-4m2", "property": "Mössbauer parameters", "of": {"nucleus": "197Au"}, "method": {"name": "r²SCAN", "program": "dft", "known_error": "Those of linear gold(I) were 11 to 38% too small, and those of square-planar gold(III) up to 1.9 mm/s off, most of all where the measured one is near zero."}, "notes": ["Spin–orbit coupling is left out, which can move the gradients at and beside Pt and Au. In our tests it moved some heavy elements' by next to nothing, and Bi's in Bi₂Se₃ by over half.", "The line was fitted to shifts from −1.47 to +2.45 mm/s, so one outside that range may be further off."], "values": {"sites": {"Au1": {"isomer_shift_mm_per_s": null, "quadrupole_splitting_mm_per_s": -2.16, "Vzz_1e21_V_per_m2": -20.3, "asymmetry": 0, "Vzz_axis": "along c"}, "Au2": {"isomer_shift_mm_per_s": null, "quadrupole_splitting_mm_per_s": 0.67, "Vzz_1e21_V_per_m2": 6.33, "asymmetry": 0, "Vzz_axis": "along c"}}}, "structure": {"cell": {"a": 4.035, "c": 8.366}, "sites": [["Sc", "2a", 0, 0, 0], ["Pt", "2c", 0, 0.5, 0.25], ["Au", "2b", 0, 0, 0.5], ["Au", "2d", 0, 0.5, 0.75]], "relaxed_in": "r²SCAN", "starting_structure": "a calculated one from the Alexandria database"}, "ground_state": {"method": "r²SCAN", "program": "dft", "energy_above_hull_meV_per_atom": 41, "magnetic_order": "none"}, "notes_on_the_results": {"notes": ["The parameters are for atoms at rest. Velocities are for the γ ray of 77.3 keV. The splitting has the sign of eQVzz, for the ground level's tabulated quadrupole moment Q of +547 mb (Stone, IAEA, INDC(NDS)-0833, 2021). A site's number counts its element's sites in the structure's order.", "At Au1 the isomer shift comes out as +2.67 mm/s.", "At Au2 the isomer shift comes out as +2.13 mm/s.", "By Löwdin's projections in the DFT code, Au1's d orbitals hold 9.66 electrons, and dxy + dx²−y² − (dxz + dyz)/2 − dz² is −0.03, with z along the axis of Vzz; Au2's d orbitals hold 9.62 electrons, and dxy + dx²−y² − (dxz + dyz)/2 − dz² is −0.01, with z along the axis of Vzz. These counts move charge from anions to cations, so they compare only between sites with like neighbours, and to about 0.03 electron. A positive imbalance makes Vzz more positive, but uneven p orbitals, which aren't counted, often outweigh it.", "The isomer shift is against a source in Pt, from the density at the nucleus by a straight line that is fitted to the measured shifts of 12 sites. It misses those by nearly a fifth of their range, so the shift isn't given as a value."]}, "run_times": {"this_property": ["r²SCAN single point with electric field gradients (4 atoms, 16,000 k-points): 2.6 min on 4 vCPUs (Intel Xeon).", "r²SCAN single point with electric field gradients on a coarser k-mesh as a check (4 atoms, 6,400 k-points): 57 s on 4 vCPUs (Intel Xeon).", "r²SCAN single point (4 atoms, 3,200 k-points): 29 s on 4 vCPUs (Intel Xeon).", "Together these used 16 vCPU-minutes."]}}